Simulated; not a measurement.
{"material": "amorphous Si₀.₈Ga₀.₂O₁.₉ on GaN", "family": "amorphous insulators on GaN and silicon carbide", "design": {"channel": "GaN", "host": "Si", "guest": "Ga", "share": 0.2, "nitrogen": 0}, "what": "one periodic stack of amorphous Si₀.₈Ga₀.₂O₁.₉ and GaN(0001), with two interfaces", "formula": "Ga128H18N120O85Si32", "method": "Quenched from the melt with the learned potential PET-MAD, and partly relaxed in r²SCAN with the channel's inner planes held. The barriers use this stack's line-up, HSE06 edges for the channel, and dielectric-dependent PBE0 edges for the vibrating glass. The channel is two mirrored halves, whose backs are capped with hydrogen and face each other across a gap.", "check_against_measurements": {"summary": "Barriers for holes were compared with 18 photoemission values from three groups, mostly of simple oxides on GaN. A change of insulator within one group's values was 0.63 eV off, against 1.03 eV for predicting no change, but among the metal oxides alone it was hardly better than predicting no change. Barriers for electrons failed the same check (1.6 eV off, no better than no change), and oxynitrides, the interface's own dipole and the other properties are unchecked.", "properties": {"barrier for holes": {"bar": "missed, with an error in a change of 0.63 eV, where 0.5 was allowed and predicting no change gives 1.03", "least_change_taken_as_resolved": "0.65 eV"}}, "failed": {"barrier for electrons": "an error in a change of 1.63 eV, against a bar of 0.50 and 1.60 for predicting no change"}}, "known_limit": "Against 12 measured cases on GaN and SiC, ten of this method's conduction edges were within about 0.8 eV, as often high as low. MgO's was about 3 eV too low, and that of an oxide of Al and Ti 1.5 eV too high. So a change in the barrier for electrons between insulators was no better than predicting none.", "caveats": ["By our own rule, a cell is partly crystallised if its cations' strongest Bragg peak is over half a perfect crystal's. Glassy ones have 0.15 to 0.4 of it, and some lie between.", "The hybrid's gaps of these glasses can miss those of real films by about 2 eV either way. Silica's is 9.9 eV against a measured 8.9 (Afanas'ev and Stesmans, 2000), and MgO's barriers on GaN are 2.3 eV for holes and 0.1 for electrons, against a measured 1.2 and 2.8 (Supardan and colleagues, 2019)."], "against_photoemission": "This very pair wasn't compared. In the check's SiO₂ on GaN, the barrier for holes is within 0.1 eV of the median of 2 series of measurements (whose values span 1.2 eV). This design may miss by another amount.", "quench_ps": 13.8, "partly_crystallised": false, "strongest_bragg_peak_of_the_cations": 0.232, "barriers_ev": {"electrons": 2.623, "holes": 2.445}, "r2scan_gap_at_one_k_point_ev": 2.068, "largest_force_left_ev_angstrom": 0.124, "structure_from_learned_potential": {"lattice_angstrom": [[9.567, 5.524, 0.0], [-9.567, 5.524, 0.0], [0.0, 0.0, 48.1]], "sites_fractional": [["Ga", 0.0135, 0.5043, 0.5839], ["Ga", 0.1627, 0.8293, 0.5825], ["Ga", 0.0094, 0.9999, 0.5842], ["Ga", 0.1709, 0.3366, 0.5846], ["Ga", 0.3371, 0.6735, 0.5807], ["Ga", 0.3356, 0.1646, 0.5819], ["Ga", 0.5007, 0.4921, 0.5831], ["Ga", 0.6754, 0.8302, 0.5775], ["Ga", 0.4929, 0.9889, 0.5803], ["Ga", 0.672, 0.3339, 0.5836], ["Ga", 0.8405, 0.6722, 0.586], ["Ga", 0.84, 0.1645, 0.5867], ["N", 0.1693, 0.6682, 0.5669], ["N", 0.3315, 0.9946, 0.5692], ["N", 0.1708, 0.1697, 0.5702], ["N", 0.3401, 0.5052, 0.5706], ["N", 0.5125, 0.8355, 0.5681], ["N", 0.5047, 0.3326, 0.5686], ["N", 0.6661, 0.6588, 0.5704], ["N", 0.84, 0.9997, 0.5707], ["N", 0.6677, 0.1605, 0.5725], ["N", 0.8412, 0.5032, 0.5722], ["N", 0.0004, 0.8324, 0.5688], ["N", 0.0012, 0.3306, 0.571], ["Ga", 0.1659, 0.6668, 0.5282], ["Ga", 0.3319, 0.9987, 0.5287], ["Ga", 0.1668, 0.1671, 0.5297], ["Ga", 0.3339, 0.5002, 0.5296], ["Ga", 0.5005, 0.8332, 0.5277], ["Ga", 0.5007, 0.3333, 0.5289], ["Ga", 0.6667, 0.6638, 0.529], ["Ga", 0.8361, 0.002, 0.5294], ["Ga", 0.6681, 0.1666, 0.5302], ["Ga", 0.8356, 0.5017, 0.5306], ["Ga", 0.9998, 0.8329, 0.5293], ["Ga", 0.0005, 0.3335, 0.5303], ["N", 0.0, 0.5, 0.516], ["N", 0.1667, 0.8333, 0.516], ["N", 0.0, 0.0, 0.516], ["N", 0.1667, 0.3333, 0.516], ["N", 0.3333, 0.6667, 0.516], ["N", 0.3333, 0.1667, 0.516], ["N", 0.5, 0.5, 0.516], ["N", 0.6667, 0.8333, 0.516], ["N", 0.5, 0.0, 0.516], ["N", 0.6667, 0.3333, 0.516], ["N", 0.8333, 0.6667, 0.516], ["N", 0.8333, 0.1667, 0.516], ["Ga", 0.0, 0.5, 0.4753], ["Ga", 0.1667, 0.8333, 0.4753], ["Ga", 0.0, 0.0, 0.4753], ["Ga", 0.1667, 0.3333, 0.4753], ["Ga", 0.3333, 0.6667, 0.4753], ["Ga", 0.3333, 0.1667, 0.4753], ["Ga", 0.5, 0.5, 0.4753], ["Ga", 0.6667, 0.8333, 0.4753], ["Ga", 0.5, 0.0, 0.4753], ["Ga", 0.6667, 0.3333, 0.4753], ["Ga", 0.8333, 0.6667, 0.4753], ["Ga", 0.8333, 0.1667, 0.4753], ["N", 0.1667, 0.6667, 0.462], ["N", 0.3333, 1.0, 0.462], ["N", 0.1667, 0.1667, 0.462], ["N", 0.3333, 0.5, 0.462], ["N", 0.5, 0.8333, 0.462], ["N", 0.5, 0.3333, 0.462], ["N", 0.6667, 0.6667, 0.462], ["N", 0.8333, 1.0, 0.462], ["N", 0.6667, 0.1667, 0.462], ["N", 0.8333, 0.5, 0.462], ["N", 0.0, 0.8333, 0.462], ["N", 1.0, 0.3333, 0.462], ["Ga", 0.1667, 0.6667, 0.4213], ["Ga", 0.3333, 1.0, 0.4213], ["Ga", 0.1667, 0.1667, 0.4213], ["Ga", 0.3333, 0.5, 0.4213], ["Ga", 0.5, 0.8333, 0.4213], ["Ga", 0.5, 0.3333, 0.4213], ["Ga", 0.6667, 0.6667, 0.4213], ["Ga", 0.8333, 1.0, 0.4213], ["Ga", 0.6667, 0.1667, 0.4213], ["Ga", 0.8333, 0.5, 0.4213], ["Ga", 0.0, 0.8333, 0.4213], ["Ga", 1.0, 0.3333, 0.4213], ["N", 0.0, 0.5, 0.408], ["N", 0.1667, 0.8333, 0.408], ["N", 0.0, 0.0, 0.408], ["N", 0.1667, 0.3333, 0.408], ["N", 0.3333, 0.6667, 0.408], ["N", 0.3333, 0.1667, 0.408], ["N", 0.5, 0.5, 0.408], ["N", 0.6667, 0.8333, 0.408], ["N", 0.5, 0.0, 0.408], ["N", 0.6667, 0.3333, 0.408], ["N", 0.8333, 0.6667, 0.408], ["N", 0.8333, 0.1667, 0.408], ["Ga", 0.0, 0.5, 0.3673], ["Ga", 0.1667, 0.8333, 0.3673], ["Ga", 0.0, 0.0, 0.3673], ["Ga", 0.1667, 0.3333, 0.3673], ["Ga", 0.3333, 0.6667, 0.3673], ["Ga", 0.3333, 0.1667, 0.3673], ["Ga", 0.5, 0.5, 0.3673], ["Ga", 0.6667, 0.8333, 0.3673], ["Ga", 0.5, 0.0, 0.3673], ["Ga", 0.6667, 0.3333, 0.3673], ["Ga", 0.8333, 0.6667, 0.3673], ["Ga", 0.8333, 0.1667, 0.3673], ["N", 0.1667, 0.6667, 0.354], ["N", 0.3333, 1.0, 0.354], ["N", 0.1667, 0.1667, 0.354], ["N", 0.3333, 0.5, 0.354], ["N", 0.5, 0.8333, 0.354], ["N", 0.5, 0.3333, 0.354], ["N", 0.6667, 0.6667, 0.354], ["N", 0.8333, 1.0, 0.354], ["N", 0.6667, 0.1667, 0.354], ["N", 0.8333, 0.5, 0.354], ["N", 0.0, 0.8333, 0.354], ["N", 1.0, 0.3333, 0.354], ["H", 0.3333, 1.0, 0.3328], ["H", 0.1667, 0.1667, 0.3328], ["H", 0.3333, 0.5, 0.3328], ["H", 0.5, 0.8333, 0.3328], ["H", 0.6667, 0.6667, 0.3328], ["H", 0.6667, 0.1667, 0.3328], ["H", 0.8333, 0.5, 0.3328], ["H", 0.0, 0.8333, 0.3328], ["H", 1.0, 0.3333, 0.3328], ["Ga", 0.9983, 0.5048, 0.0008], ["Ga", 0.1633, 0.8314, 0.0012], ["Ga", 0.9972, 0.9918, 0.9982], ["Ga", 0.1592, 0.324, 0.9983], ["Ga", 0.324, 0.655, 0.9984], ["Ga", 0.328, 0.1694, 0.0009], ["Ga", 0.4991, 0.5056, 0.0002], ["Ga", 0.6804, 0.8391, 0.0013], ["Ga", 0.4995, 0.0033, 0.0004], ["Ga", 0.6618, 0.3315, 0.0013], ["Ga", 0.8234, 0.6608, 0.0008], ["Ga", 0.8388, 0.1773, 0.9977], ["N", 0.1678, 0.669, 0.0141], ["N", 0.3322, 0.9999, 0.0126], ["N", 0.1617, 0.1624, 0.0142], ["N", 0.3265, 0.4931, 0.0125], ["N", 0.4993, 0.8307, 0.0092], ["N", 0.4992, 0.3386, 0.014], ["N", 0.6653, 0.6681, 0.0152], ["N", 0.8394, 0.0139, 0.014], ["N", 0.6659, 0.1646, 0.0127], ["N", 0.8278, 0.4984, 0.0147], ["N", 0.9929, 0.8232, 0.0135], ["N", 0.002, 0.3403, 0.013], ["Ga", 0.1666, 0.6666, 0.0541], ["Ga", 0.3331, 0.0003, 0.0539], ["Ga", 0.1656, 0.1663, 0.0539], ["Ga", 0.3317, 0.4981, 0.0533], ["Ga", 0.4997, 0.8323, 0.0529], ["Ga", 0.5004, 0.3348, 0.0541], ["Ga", 0.6668, 0.6663, 0.0548], ["Ga", 0.8357, 0.0033, 0.0538], ["Ga", 0.668, 0.1667, 0.0537], ["Ga", 0.8329, 0.5003, 0.0544], ["Ga", 0.9986, 0.8321, 0.0539], ["Ga", 0.0006, 0.334, 0.0534], ["N", 0.0, 0.5, 0.0673], ["N", 0.1667, 0.8333, 0.0673], ["N", 0.0, 0.0, 0.0673], ["N", 0.1667, 0.3333, 0.0673], ["N", 0.3333, 0.6667, 0.0673], ["N", 0.3333, 0.1667, 0.0673], ["N", 0.5, 0.5, 0.0673], ["N", 0.6667, 0.8333, 0.0673], ["N", 0.5, 0.0, 0.0673], ["N", 0.6667, 0.3333, 0.0673], ["N", 0.8333, 0.6667, 0.0673], ["N", 0.8333, 0.1667, 0.0673], ["Ga", 0.0, 0.5, 0.108], ["Ga", 0.1667, 0.8333, 0.108], ["Ga", 0.0, 0.0, 0.108], ["Ga", 0.1667, 0.3333, 0.108], ["Ga", 0.3333, 0.6667, 0.108], ["Ga", 0.3333, 0.1667, 0.108], ["Ga", 0.5, 0.5, 0.108], ["Ga", 0.6667, 0.8333, 0.108], ["Ga", 0.5, 0.0, 0.108], ["Ga", 0.6667, 0.3333, 0.108], ["Ga", 0.8333, 0.6667, 0.108], ["Ga", 0.8333, 0.1667, 0.108], ["N", 0.1667, 0.6667, 0.1213], ["N", 0.3333, 1.0, 0.1213], ["N", 0.1667, 0.1667, 0.1213], ["N", 0.3333, 0.5, 0.1213], ["N", 0.5, 0.8333, 0.1213], ["N", 0.5, 0.3333, 0.1213], ["N", 0.6667, 0.6667, 0.1213], ["N", 0.8333, 1.0, 0.1213], ["N", 0.6667, 0.1667, 0.1213], ["N", 0.8333, 0.5, 0.1213], ["N", 0.0, 0.8333, 0.1213], ["N", 1.0, 0.3333, 0.1213], ["Ga", 0.1667, 0.6667, 0.162], ["Ga", 0.3333, 1.0, 0.162], ["Ga", 0.1667, 0.1667, 0.162], ["Ga", 0.3333, 0.5, 0.162], ["Ga", 0.5, 0.8333, 0.162], ["Ga", 0.5, 0.3333, 0.162], ["Ga", 0.6667, 0.6667, 0.162], ["Ga", 0.8333, 1.0, 0.162], ["Ga", 0.6667, 0.1667, 0.162], ["Ga", 0.8333, 0.5, 0.162], ["Ga", 0.0, 0.8333, 0.162], ["Ga", 1.0, 0.3333, 0.162], ["N", 0.0, 0.5, 0.1753], ["N", 0.1667, 0.8333, 0.1753], ["N", 0.0, 0.0, 0.1753], ["N", 0.1667, 0.3333, 0.1753], ["N", 0.3333, 0.6667, 0.1753], ["N", 0.3333, 0.1667, 0.1753], ["N", 0.5, 0.5, 0.1753], ["N", 0.6667, 0.8333, 0.1753], ["N", 0.5, 0.0, 0.1753], ["N", 0.6667, 0.3333, 0.1753], ["N", 0.8333, 0.6667, 0.1753], ["N", 0.8333, 0.1667, 0.1753], ["Ga", 0.0, 0.5, 0.216], ["Ga", 0.1667, 0.8333, 0.216], ["Ga", 0.0, 0.0, 0.216], ["Ga", 0.1667, 0.3333, 0.216], ["Ga", 0.3333, 0.6667, 0.216], ["Ga", 0.3333, 0.1667, 0.216], ["Ga", 0.5, 0.5, 0.216], ["Ga", 0.6667, 0.8333, 0.216], ["Ga", 0.5, 0.0, 0.216], ["Ga", 0.6667, 0.3333, 0.216], ["Ga", 0.8333, 0.6667, 0.216], ["Ga", 0.8333, 0.1667, 0.216], ["N", 0.1667, 0.6667, 0.2293], ["N", 0.3333, 1.0, 0.2293], ["N", 0.1667, 0.1667, 0.2293], ["N", 0.3333, 0.5, 0.2293], ["N", 0.5, 0.8333, 0.2293], ["N", 0.5, 0.3333, 0.2293], ["N", 0.6667, 0.6667, 0.2293], ["N", 0.8333, 1.0, 0.2293], ["N", 0.6667, 0.1667, 0.2293], ["N", 0.8333, 0.5, 0.2293], ["N", 0.0, 0.8333, 0.2293], ["N", 1.0, 0.3333, 0.2293], ["H", 0.3333, 1.0, 0.2505], ["H", 0.1667, 0.1667, 0.2505], ["H", 0.3333, 0.5, 0.2505], ["H", 0.5, 0.8333, 0.2505], ["H", 0.6667, 0.6667, 0.2505], ["H", 0.6667, 0.1667, 0.2505], ["H", 0.8333, 0.5, 0.2505], ["H", 0.0, 0.8333, 0.2505], ["H", 1.0, 0.3333, 0.2505], ["O", 0.2167, 0.3617, 0.6209], ["O", 0.0898, 0.701, 0.709], ["O", 0.9205, 0.5389, 0.8257], ["O", 0.2771, 0.0155, 0.9266], ["O", 0.8768, 0.9865, 0.7476], ["Si", 0.7579, 0.9844, 0.8335], ["O", 0.4992, 0.5566, 0.7938], ["Si", 0.5351, 0.9959, 0.8731], ["O", 0.3069, 0.1655, 0.7047], ["O", 0.9776, 0.8198, 0.6668], ["O", 0.6231, 0.5658, 0.7461], ["O", 0.9676, 0.5402, 0.9649], ["Si", 0.7899, 0.4337, 0.8067], ["Si", 0.633, 0.6075, 0.9418], ["O", 0.9047, 0.6623, 0.872], ["O", 0.3869, 0.216, 0.9653], ["O", 0.3338, 0.2854, 0.8883], ["Si", 0.5053, 0.2942, 0.6329], ["O", 0.8857, 0.7708, 0.7632], ["O", 0.4115, 0.6185, 0.6414], ["O", 0.1166, 0.5777, 0.7562], ["O", 0.7099, 0.759, 0.9257], ["Si", 0.2004, 0.6992, 0.628], ["O", 0.6605, 0.9414, 0.9498], ["O", 0.7295, 0.0958, 0.7642], ["O", 0.3937, 0.2548, 0.8369], ["O", 0.1876, 0.8086, 0.9598], ["O", 0.4958, 0.0481, 0.9566], ["O", 0.3672, 0.5636, 0.7493], ["O", 0.8346, 0.4863, 0.9183], ["Si", 0.0136, 0.5693, 0.729], ["Si", 0.3495, 0.4492, 0.6401], ["Si", 0.0122, 0.9565, 0.8305], ["O", 0.7596, 0.1111, 0.673], ["Ga", 0.0491, 0.3329, 0.7378], ["O", 0.6544, 0.3205, 0.8236], ["O", 0.4306, 0.6575, 0.6939], ["Ga", 0.1264, 0.818, 0.6807], ["O", 0.6564, 0.8563, 0.8145], ["O", 0.6064, 0.8093, 0.758], ["Si", 0.1345, 0.9131, 0.9434], ["O", 0.0187, 0.813, 0.8287], ["Si", 0.5387, 0.2642, 0.8472], ["O", 0.1268, 0.2608, 0.9622], ["Si", 0.4993, 0.3523, 0.8995], ["O", 0.8339, 0.3421, 0.7877], ["Si", 0.4038, 0.7189, 0.666], ["O", 0.0194, 0.1619, 0.6691], ["O", 0.8706, 0.2142, 0.96], ["Si", 0.2849, 0.6612, 0.7614], ["Si", 0.4688, 0.4961, 0.7627], ["O", 0.5163, 0.8861, 0.6666], ["Si", 0.7871, 0.9071, 0.9426], ["O", 0.5218, 0.5876, 0.9652], ["Si", 0.851, 0.2065, 0.7859], ["O", 0.6918, 0.3328, 0.9638], ["O", 0.3545, 0.7864, 0.7393], ["Si", 0.4012, 0.1169, 0.6854], ["O", 0.2862, 0.9726, 0.6719], ["O", 0.6583, 0.3429, 0.6211], ["O", 0.1766, 0.31, 0.8541], ["O", 0.4814, 0.4355, 0.6244], ["Ga", 0.4834, 0.7443, 0.7264], ["O", 0.8796, 0.9562, 0.8454], ["O", 0.402, 0.8086, 0.932], ["O", 0.0035, 0.8178, 0.9246], ["Si", 0.242, 0.7129, 0.9423], ["Si", 0.8146, 0.4743, 0.9512], ["O", 0.921, 0.0455, 0.9308], ["Ga", 0.5182, 0.7284, 0.7952], ["O", 0.7464, 0.5237, 0.7874], ["O", 0.2461, 0.7046, 0.661], ["O", 0.0345, 0.9862, 0.6207], ["O", 0.3919, 0.8442, 0.8736], ["O", 0.1014, 0.5391, 0.6181], ["Si", 0.5403, 0.9584, 0.9349], ["O", 0.3869, 0.3299, 0.7596], ["O", 0.1621, 0.6872, 0.9109], ["Si", 0.9758, 0.9399, 0.7655], ["O", 0.3801, 0.1614, 0.6177], ["Si", 0.6122, 0.0149, 0.6877], ["O", 0.0453, 0.3071, 0.9136], ["O", 0.8173, 0.8624, 0.9729], ["O", 0.7597, 0.5928, 0.9595], ["O", 0.002, 0.2581, 0.7716], ["Si", 0.9941, 0.2131, 0.9419], ["Ga", 0.184, 0.2369, 0.6858], ["Si", 0.8717, 0.0916, 0.6532], ["O", 0.6469, 0.9475, 0.7162], ["O", 0.8176, 0.7244, 0.6205], ["O", 0.1262, 0.7884, 0.6201], ["O", 0.9877, 0.421, 0.7161], ["Ga", 0.958, 0.6585, 0.9064], ["O", 0.6664, 0.9957, 0.8587], ["Ga", 0.2504, 0.1879, 0.7409], ["O", 0.4896, 0.2522, 0.6652], ["Si", 0.7792, 0.6053, 0.7582], ["O", 0.8647, 0.5519, 0.739], ["O", 0.8157, 0.9234, 0.6501], ["Si", 0.4186, 0.1357, 0.9421], ["Si", 0.2608, 0.2261, 0.8561], ["O", 0.2766, 0.5706, 0.8832], ["O", 0.8696, 0.1588, 0.6234], ["O", 0.5939, 0.3768, 0.8724], ["Si", 0.9172, 0.8602, 0.6399], ["O", 0.2434, 0.6013, 0.9628], ["O", 0.3526, 0.782, 0.6115], ["Si", 0.2497, 0.6987, 0.8798], ["O", 0.5563, 0.4934, 0.9173], ["O", 0.1488, 0.0641, 0.8487], ["Ga", 0.1729, 0.3846, 0.8871], ["O", 0.1535, 0.2667, 0.7225], ["O", 0.111, 0.9874, 0.9692], ["Si", 0.7223, 0.9662, 0.7477], ["O", 0.1269, 0.0121, 0.7509], ["O", 0.8299, 0.1302, 0.8156], ["O", 0.5109, 0.236, 0.9175], ["O", 0.5072, 0.1111, 0.8581], ["O", 0.5256, 0.0905, 0.698], ["O", 0.582, 0.0346, 0.9054], ["O", 0.0008, 0.9918, 0.7978], ["Si", 0.9954, 0.6755, 0.8454], ["O", 0.3414, 0.7024, 0.7925], ["O", 0.3283, 0.3834, 0.6702], ["O", 0.1403, 0.684, 0.8562]]}, "structure_after_r2scan": {"lattice_angstrom": [[9.567, 5.524, 0.0], [-9.567, 5.524, 0.0], [0.0, 0.0, 48.1]], "sites_fractional": [["Ga", 0.0089, 0.5032, 0.5841], ["Ga", 0.1621, 0.83, 0.5827], ["Ga", 0.0074, 0.0004, 0.5845], ["Ga", 0.1698, 0.3371, 0.5846], ["Ga", 0.3352, 0.6736, 0.5809], ["Ga", 0.3335, 0.1647, 0.5819], ["Ga", 0.4984, 0.4927, 0.5834], ["Ga", 0.6739, 0.8312, 0.5781], ["Ga", 0.4964, 0.9948, 0.5793], ["Ga", 0.6694, 0.3354, 0.5841], ["Ga", 0.8388, 0.674, 0.5859], ["Ga", 0.8385, 0.1648, 0.5867], ["N", 0.1671, 0.6675, 0.5672], ["N", 0.3317, 0.9958, 0.5694], ["N", 0.1691, 0.1701, 0.5702], ["N", 0.3389, 0.5059, 0.5705], ["N", 0.5102, 0.8365, 0.5685], ["N", 0.5025, 0.3331, 0.5688], ["N", 0.6642, 0.6596, 0.5704], ["N", 0.8384, 0.0001, 0.5706], ["N", 0.6688, 0.1645, 0.5721], ["N", 0.8382, 0.504, 0.5723], ["N", 0.0001, 0.8338, 0.5689], ["N", 0.0, 0.3312, 0.5711], ["Ga", 0.1655, 0.6666, 0.5283], ["Ga", 0.3316, 0.9988, 0.5287], ["Ga", 0.1665, 0.1672, 0.5298], ["Ga", 0.3339, 0.5002, 0.5296], ["Ga", 0.5005, 0.8332, 0.5278], ["Ga", 0.5005, 0.3335, 0.529], ["Ga", 0.6664, 0.6639, 0.5291], ["Ga", 0.8359, 0.0019, 0.5295], ["Ga", 0.6685, 0.1677, 0.53], ["Ga", 0.8351, 0.5017, 0.5307], ["Ga", 0.9998, 0.8333, 0.5294], ["Ga", 0.0004, 0.3336, 0.5303], ["N", 0.0, 0.5, 0.516], ["N", 0.1667, 0.8333, 0.516], ["N", 0.0, 0.0, 0.516], ["N", 0.1667, 0.3333, 0.516], ["N", 0.3333, 0.6667, 0.516], ["N", 0.3333, 0.1667, 0.516], ["N", 0.5, 0.5, 0.516], ["N", 0.6667, 0.8333, 0.516], ["N", 0.5, 0.0, 0.516], ["N", 0.6667, 0.3333, 0.516], ["N", 0.8333, 0.6667, 0.516], ["N", 0.8333, 0.1667, 0.516], ["Ga", 0.0, 0.5, 0.4753], ["Ga", 0.1667, 0.8333, 0.4753], ["Ga", 0.0, 0.0, 0.4753], ["Ga", 0.1667, 0.3333, 0.4753], ["Ga", 0.3333, 0.6667, 0.4753], ["Ga", 0.3333, 0.1667, 0.4753], ["Ga", 0.5, 0.5, 0.4753], ["Ga", 0.6667, 0.8333, 0.4753], ["Ga", 0.5, 0.0, 0.4753], ["Ga", 0.6667, 0.3333, 0.4753], ["Ga", 0.8333, 0.6667, 0.4753], ["Ga", 0.8333, 0.1667, 0.4753], ["N", 0.1667, 0.6667, 0.462], ["N", 0.3333, 1.0, 0.462], ["N", 0.1667, 0.1667, 0.462], ["N", 0.3333, 0.5, 0.462], ["N", 0.5, 0.8333, 0.462], ["N", 0.5, 0.3333, 0.462], ["N", 0.6667, 0.6667, 0.462], ["N", 0.8333, 1.0, 0.462], ["N", 0.6667, 0.1667, 0.462], ["N", 0.8333, 0.5, 0.462], ["N", 0.0, 0.8333, 0.462], ["N", 1.0, 0.3333, 0.462], ["Ga", 0.1667, 0.6667, 0.4213], ["Ga", 0.3333, 1.0, 0.4213], ["Ga", 0.1667, 0.1667, 0.4213], ["Ga", 0.3333, 0.5, 0.4213], ["Ga", 0.5, 0.8333, 0.4213], ["Ga", 0.5, 0.3333, 0.4213], ["Ga", 0.6667, 0.6667, 0.4213], ["Ga", 0.8333, 1.0, 0.4213], ["Ga", 0.6667, 0.1667, 0.4213], ["Ga", 0.8333, 0.5, 0.4213], ["Ga", 0.0, 0.8333, 0.4213], ["Ga", 1.0, 0.3333, 0.4213], ["N", 0.0, 0.5, 0.408], ["N", 0.1667, 0.8333, 0.408], ["N", 0.0, 0.0, 0.408], ["N", 0.1667, 0.3333, 0.408], ["N", 0.3333, 0.6667, 0.408], ["N", 0.3333, 0.1667, 0.408], ["N", 0.5, 0.5, 0.408], ["N", 0.6667, 0.8333, 0.408], ["N", 0.5, 0.0, 0.408], ["N", 0.6667, 0.3333, 0.408], ["N", 0.8333, 0.6667, 0.408], ["N", 0.8333, 0.1667, 0.408], ["Ga", 0.0, 0.5, 0.3673], ["Ga", 0.1667, 0.8333, 0.3673], ["Ga", 0.0, 0.0, 0.3673], ["Ga", 0.1667, 0.3333, 0.3673], ["Ga", 0.3333, 0.6667, 0.3673], ["Ga", 0.3333, 0.1667, 0.3673], ["Ga", 0.5, 0.5, 0.3673], ["Ga", 0.6667, 0.8333, 0.3673], ["Ga", 0.5, 0.0, 0.3673], ["Ga", 0.6667, 0.3333, 0.3673], ["Ga", 0.8333, 0.6667, 0.3673], ["Ga", 0.8333, 0.1667, 0.3673], ["N", 0.1667, 0.6667, 0.354], ["N", 0.3333, 1.0, 0.354], ["N", 0.1667, 0.1667, 0.354], ["N", 0.3333, 0.5, 0.354], ["N", 0.5, 0.8333, 0.354], ["N", 0.5, 0.3333, 0.354], ["N", 0.6667, 0.6667, 0.354], ["N", 0.8333, 1.0, 0.354], ["N", 0.6667, 0.1667, 0.354], ["N", 0.8333, 0.5, 0.354], ["N", 0.0, 0.8333, 0.354], ["N", 1.0, 0.3333, 0.354], ["H", 0.3333, 1.0, 0.3328], ["H", 0.1667, 0.1667, 0.3328], ["H", 0.3333, 0.5, 0.3328], ["H", 0.5, 0.8333, 0.3328], ["H", 0.6667, 0.6667, 0.3328], ["H", 0.6667, 0.1667, 0.3328], ["H", 0.8333, 0.5, 0.3328], ["H", 0.0, 0.8333, 0.3328], ["H", 1.0, 0.3333, 0.3328], ["Ga", 0.9964, 0.505, 0.0005], ["Ga", 0.1618, 0.8321, 0.0015], ["Ga", 0.9958, 0.992, 0.9983], ["Ga", 0.1564, 0.3235, 0.9982], ["Ga", 0.3215, 0.6547, 0.9985], ["Ga", 0.3266, 0.1695, 0.0009], ["Ga", 0.4967, 0.5052, 0.0002], ["Ga", 0.6786, 0.8393, 0.0013], ["Ga", 0.4979, 0.0031, 0.0006], ["Ga", 0.6606, 0.3316, 0.0013], ["Ga", 0.8212, 0.6614, 0.0007], ["Ga", 0.8361, 0.1762, 0.998], ["N", 0.1656, 0.6688, 0.0141], ["N", 0.331, 0.0002, 0.0128], ["N", 0.1606, 0.1631, 0.0142], ["N", 0.3244, 0.4928, 0.0124], ["N", 0.4977, 0.8307, 0.0093], ["N", 0.4982, 0.3389, 0.0139], ["N", 0.663, 0.6679, 0.0151], ["N", 0.8378, 0.013, 0.014], ["N", 0.6643, 0.1646, 0.0129], ["N", 0.8265, 0.4993, 0.0146], ["N", 0.9913, 0.8235, 0.0136], ["N", 0.9998, 0.3401, 0.0129], ["Ga", 0.1662, 0.6664, 0.0541], ["Ga", 0.333, 0.0005, 0.054], ["Ga", 0.1656, 0.1665, 0.0538], ["Ga", 0.3314, 0.4979, 0.0532], ["Ga", 0.4994, 0.8323, 0.0529], ["Ga", 0.5003, 0.3349, 0.054], ["Ga", 0.6665, 0.6662, 0.0548], ["Ga", 0.8354, 0.0031, 0.0538], ["Ga", 0.6678, 0.1668, 0.0538], ["Ga", 0.8328, 0.5004, 0.0543], ["Ga", 0.9982, 0.832, 0.054], ["Ga", 0.0004, 0.3341, 0.0533], ["N", 0.0, 0.5, 0.0673], ["N", 0.1667, 0.8333, 0.0673], ["N", 0.0, 0.0, 0.0673], ["N", 0.1667, 0.3333, 0.0673], ["N", 0.3333, 0.6667, 0.0673], ["N", 0.3333, 0.1667, 0.0673], ["N", 0.5, 0.5, 0.0673], ["N", 0.6667, 0.8333, 0.0673], ["N", 0.5, 0.0, 0.0673], ["N", 0.6667, 0.3333, 0.0673], ["N", 0.8333, 0.6667, 0.0673], ["N", 0.8333, 0.1667, 0.0673], ["Ga", 0.0, 0.5, 0.108], ["Ga", 0.1667, 0.8333, 0.108], ["Ga", 0.0, 0.0, 0.108], ["Ga", 0.1667, 0.3333, 0.108], ["Ga", 0.3333, 0.6667, 0.108], ["Ga", 0.3333, 0.1667, 0.108], ["Ga", 0.5, 0.5, 0.108], ["Ga", 0.6667, 0.8333, 0.108], ["Ga", 0.5, 0.0, 0.108], ["Ga", 0.6667, 0.3333, 0.108], ["Ga", 0.8333, 0.6667, 0.108], ["Ga", 0.8333, 0.1667, 0.108], ["N", 0.1667, 0.6667, 0.1213], ["N", 0.3333, 1.0, 0.1213], ["N", 0.1667, 0.1667, 0.1213], ["N", 0.3333, 0.5, 0.1213], ["N", 0.5, 0.8333, 0.1213], ["N", 0.5, 0.3333, 0.1213], ["N", 0.6667, 0.6667, 0.1213], ["N", 0.8333, 1.0, 0.1213], ["N", 0.6667, 0.1667, 0.1213], ["N", 0.8333, 0.5, 0.1213], ["N", 0.0, 0.8333, 0.1213], ["N", 1.0, 0.3333, 0.1213], ["Ga", 0.1667, 0.6667, 0.162], ["Ga", 0.3333, 1.0, 0.162], ["Ga", 0.1667, 0.1667, 0.162], ["Ga", 0.3333, 0.5, 0.162], ["Ga", 0.5, 0.8333, 0.162], ["Ga", 0.5, 0.3333, 0.162], ["Ga", 0.6667, 0.6667, 0.162], ["Ga", 0.8333, 1.0, 0.162], ["Ga", 0.6667, 0.1667, 0.162], ["Ga", 0.8333, 0.5, 0.162], ["Ga", 0.0, 0.8333, 0.162], ["Ga", 1.0, 0.3333, 0.162], ["N", 0.0, 0.5, 0.1753], ["N", 0.1667, 0.8333, 0.1753], ["N", 0.0, 0.0, 0.1753], ["N", 0.1667, 0.3333, 0.1753], ["N", 0.3333, 0.6667, 0.1753], ["N", 0.3333, 0.1667, 0.1753], ["N", 0.5, 0.5, 0.1753], ["N", 0.6667, 0.8333, 0.1753], ["N", 0.5, 0.0, 0.1753], ["N", 0.6667, 0.3333, 0.1753], ["N", 0.8333, 0.6667, 0.1753], ["N", 0.8333, 0.1667, 0.1753], ["Ga", 0.0, 0.5, 0.216], ["Ga", 0.1667, 0.8333, 0.216], ["Ga", 0.0, 0.0, 0.216], ["Ga", 0.1667, 0.3333, 0.216], ["Ga", 0.3333, 0.6667, 0.216], ["Ga", 0.3333, 0.1667, 0.216], ["Ga", 0.5, 0.5, 0.216], ["Ga", 0.6667, 0.8333, 0.216], ["Ga", 0.5, 0.0, 0.216], ["Ga", 0.6667, 0.3333, 0.216], ["Ga", 0.8333, 0.6667, 0.216], ["Ga", 0.8333, 0.1667, 0.216], ["N", 0.1667, 0.6667, 0.2293], ["N", 0.3333, 1.0, 0.2293], ["N", 0.1667, 0.1667, 0.2293], ["N", 0.3333, 0.5, 0.2293], ["N", 0.5, 0.8333, 0.2293], ["N", 0.5, 0.3333, 0.2293], ["N", 0.6667, 0.6667, 0.2293], ["N", 0.8333, 1.0, 0.2293], ["N", 0.6667, 0.1667, 0.2293], ["N", 0.8333, 0.5, 0.2293], ["N", 0.0, 0.8333, 0.2293], ["N", 1.0, 0.3333, 0.2293], ["H", 0.3333, 1.0, 0.2505], ["H", 0.1667, 0.1667, 0.2505], ["H", 0.3333, 0.5, 0.2505], ["H", 0.5, 0.8333, 0.2505], ["H", 0.6667, 0.6667, 0.2505], ["H", 0.6667, 0.1667, 0.2505], ["H", 0.8333, 0.5, 0.2505], ["H", 0.0, 0.8333, 0.2505], ["H", 1.0, 0.3333, 0.2505], ["O", 0.2109, 0.3705, 0.6209], ["O", 0.0724, 0.6913, 0.7091], ["O", 0.9021, 0.5302, 0.829], ["O", 0.2765, 0.0144, 0.9268], ["O", 0.8578, 0.9824, 0.7479], ["Si", 0.7452, 0.9831, 0.8331], ["O", 0.4859, 0.5541, 0.7951], ["Si", 0.5252, 0.9925, 0.8735], ["O", 0.2982, 0.1703, 0.7056], ["O", 0.9713, 0.8191, 0.6668], ["O", 0.6083, 0.5594, 0.7479], ["O", 0.9639, 0.537, 0.9645], ["Si", 0.7795, 0.4304, 0.8078], ["Si", 0.6261, 0.6006, 0.9412], ["O", 0.8941, 0.6738, 0.8731], ["O", 0.3866, 0.2144, 0.9653], ["O", 0.3269, 0.2687, 0.8882], ["Si", 0.4946, 0.2934, 0.6334], ["O", 0.8701, 0.7686, 0.7634], ["O", 0.4079, 0.6202, 0.6434], ["O", 0.0987, 0.5531, 0.7549], ["O", 0.7059, 0.7531, 0.9255], ["Si", 0.1892, 0.6959, 0.6284], ["O", 0.6541, 0.9325, 0.9497], ["O", 0.714, 0.0943, 0.7656], ["O", 0.3829, 0.2476, 0.8364], ["O", 0.1847, 0.8078, 0.9602], ["O", 0.4938, 0.0455, 0.9568], ["O", 0.3531, 0.5589, 0.7505], ["O", 0.8301, 0.4861, 0.9178], ["Si", 0.9921, 0.5575, 0.7284], ["Si", 0.3431, 0.4515, 0.6407], ["Si", 0.997, 0.952, 0.8298], ["O", 0.7477, 0.1076, 0.6735], ["Ga", 0.0377, 0.3394, 0.7388], ["O", 0.6425, 0.3087, 0.823], ["O", 0.4079, 0.6563, 0.6957], ["Ga", 0.1172, 0.8124, 0.6811], ["O", 0.6405, 0.8607, 0.8134], ["O", 0.5875, 0.8077, 0.7588], ["Si", 0.1341, 0.914, 0.9439], ["O", 0.9983, 0.8057, 0.8274], ["Si", 0.5277, 0.2579, 0.8469], ["O", 0.1196, 0.2574, 0.9622], ["Si", 0.4925, 0.3449, 0.899], ["O", 0.8313, 0.3464, 0.7884], ["Si", 0.3909, 0.7183, 0.6671], ["O", 0.0093, 0.1659, 0.6691], ["O", 0.8626, 0.2061, 0.9603], ["Si", 0.266, 0.6478, 0.7624], ["Si", 0.4541, 0.492, 0.7642], ["O", 0.5036, 0.8851, 0.6676], ["Si", 0.7828, 0.9011, 0.9424], ["O", 0.5172, 0.5829, 0.9649], ["Si", 0.8404, 0.2058, 0.7864], ["O", 0.6902, 0.3302, 0.9639], ["O", 0.3317, 0.7788, 0.7416], ["Si", 0.39, 0.1188, 0.6864], ["O", 0.2753, 0.9714, 0.674], ["O", 0.6463, 0.3378, 0.6213], ["O", 0.1711, 0.305, 0.8545], ["O", 0.4741, 0.4365, 0.6248], ["Ga", 0.4655, 0.7461, 0.7277], ["O", 0.8642, 0.9506, 0.8448], ["O", 0.396, 0.8062, 0.9322], ["O", 0.0008, 0.8195, 0.9255], ["Si", 0.2363, 0.7105, 0.9425], ["Si", 0.8107, 0.472, 0.9508], ["O", 0.9153, 0.0411, 0.9305], ["Ga", 0.4988, 0.7233, 0.7963], ["O", 0.74, 0.5261, 0.7892], ["O", 0.2327, 0.7026, 0.6615], ["O", 0.0263, 0.9895, 0.6212], ["O", 0.3822, 0.8411, 0.8745], ["O", 0.079, 0.5373, 0.6195], ["Si", 0.5361, 0.9542, 0.9351], ["O", 0.3692, 0.3255, 0.7614], ["O", 0.1546, 0.6852, 0.9114], ["Si", 0.9593, 0.9378, 0.7651], ["O", 0.3666, 0.1628, 0.6183], ["Si", 0.5999, 0.0154, 0.6883], ["O", 0.0358, 0.3032, 0.9137], ["O", 0.8156, 0.86, 0.9728], ["O", 0.7533, 0.5875, 0.9591], ["O", 0.9888, 0.2523, 0.7716], ["Si", 0.9865, 0.2078, 0.9419], ["Ga", 0.1718, 0.2411, 0.6866], ["Si", 0.8601, 0.0893, 0.6537], ["O", 0.6296, 0.948, 0.7173], ["O", 0.8138, 0.7272, 0.6202], ["O", 0.1265, 0.7953, 0.6201], ["O", 0.959, 0.4074, 0.7155], ["Ga", 0.9496, 0.661, 0.9068], ["O", 0.6548, 0.9925, 0.8586], ["Ga", 0.235, 0.188, 0.7413], ["O", 0.4776, 0.252, 0.6656], ["Si", 0.7655, 0.6022, 0.7594], ["O", 0.8497, 0.5478, 0.7401], ["O", 0.8084, 0.9217, 0.6513], ["Si", 0.4187, 0.1347, 0.9421], ["Si", 0.2514, 0.2171, 0.8563], ["O", 0.2566, 0.5651, 0.881], ["O", 0.8526, 0.151, 0.6236], ["O", 0.5866, 0.3735, 0.8716], ["Si", 0.9107, 0.8612, 0.6403], ["O", 0.2394, 0.6, 0.9631], ["O", 0.3419, 0.7683, 0.6126], ["Si", 0.2365, 0.6982, 0.8797], ["O", 0.5465, 0.4864, 0.9169], ["O", 0.1348, 0.0572, 0.848], ["Ga", 0.1545, 0.3804, 0.886], ["O", 0.1424, 0.2723, 0.7231], ["O", 0.1119, 0.9891, 0.9697], ["Si", 0.7047, 0.9647, 0.7487], ["O", 0.1091, 0.0106, 0.75], ["O", 0.821, 0.1323, 0.8164], ["O", 0.5122, 0.2348, 0.9176], ["O", 0.4938, 0.1065, 0.8593], ["O", 0.5165, 0.0941, 0.6986], ["O", 0.5774, 0.031, 0.9057], ["O", 0.9867, 0.9909, 0.7974], ["Si", 0.9788, 0.6757, 0.8462], ["O", 0.3174, 0.687, 0.7939], ["O", 0.3178, 0.3833, 0.6705], ["O", 0.1274, 0.6933, 0.8571]]}, "definitions": "The barrier for holes is the channel's valence edge less the insulator's, and that for electrons is the insulator's conduction edge less the channel's. By our own rule, the glass's valence edge passes over one filled level for every 20 anions, which in oxides usually puts it 0.2 to 0.7 eV under the highest, and with nitrogen can put it further. Its conduction edge passes over up to as many empty levels that are spread over fewer than ten atoms.", "run_times": ["r²SCAN and HSE06 on the channel's crystal (4 atoms): 11 s on 16 vCPUs (Intel Xeon).", "melt, quench and vibrations of the glass with PET-MAD, 6 runs (116 atoms): 928 to 2,333 s each on 4 vCPUs (AMD EPYC, Intel Xeon).", "r²SCAN relaxation of the glass in the DFT code, 6 runs (116 atoms): 116 to 770 s each on 16 vCPUs (AMD EPYC, Intel Xeon).", "levels of the glass in the DFT code, once with HSE06 and twice with dielectric-dependent PBE0, 6 runs (116 atoms): 387 to 1,150 s each on 16 vCPUs (AMD EPYC, Intel Xeon).", "melt and quench of the insulator on the channel with PET-MAD, 10 runs (293 atoms): 918 to 1,964 s each on 16 vCPUs (AMD EPYC, Intel Xeon).", "r²SCAN relaxation of the stack in the DFT code, 10 runs (383 atoms): 296 to 545 s each on 16 vCPUs (AMD EPYC, Intel Xeon)."]}